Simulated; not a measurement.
{"formula": "ZrTiPd2Sn2", "space_group": "Pm", "property": "elastic stiffness", "method": {"name": "r²SCAN, from the stresses under strains of about 1% with the atoms relaxed, at 0 K", "program": "dft", "known_error": "In our tests of r²SCAN on semiconductors and insulators without moments, the bulk modulus was typically 6% from the measured one (167 crystals), and the shear modulus 4%, mostly too high (57)."}, "notes": ["The constants are the independent ones, in Voigt's notation, with x along a and y in the plane of a and b.", "The first three moduli are a polycrystal's, as Hill's means of Reuss's and Voigt's bounds, and they give the sound speeds and the Debye temperature. The hydrostatic bulk modulus is a single crystal's, in the limit of zero pressure. The minimum conductivity is Cahill's estimate of what vibrations alone would carry in the same solid fully disordered, at high temperature, and isn't the crystal's.", "An elastically stable crystal can still have unstable vibrations.", "The values leave out spin–orbit coupling.", "The remaining notes are on the crystal's structure and ground state.", "In an intermetallic compound, boride, carbide or silicide of a transition metal, the gap in r²SCAN can be too wide as well as too narrow."], "structure": {"cell": {"a": 8.863, "b": 4.433, "c": 13.293, "beta": 109.46}, "sites": [["Zr", "1a", 0, 0, 0], ["Zr", "1a", 0.2501, 0, 0.4984], ["Zr", "1a", 0.5012, 0, 0.0002], ["Zr", "1b", 0.1243, 0.5, 0.748], ["Ti", "1a", 0.7481, 0, 0.4969], ["Ti", "1b", 0.3759, 0.5, 0.25], ["Ti", "1b", 0.6244, 0.5, 0.7469], ["Ti", "1b", 0.875, 0.5, 0.2502], ["Pd", "1a", 0.1863, 0, 0.8739], ["Pd", "1a", 0.4399, 0, 0.3716], ["Pd", "1a", 0.6871, 0, 0.8702], ["Pd", "1a", 0.9329, 0, 0.3725], ["Pd", "1b", 0.0638, 0.5, 0.1298], ["Pd", "1b", 0.3177, 0.5, 0.6242], ["Pd", "1b", 0.5669, 0.5, 0.1295], ["Pd", "1b", 0.8066, 0.5, 0.6201], ["Sn", "1a", 0.1257, 0, 0.2511], ["Sn", "1a", 0.379, 0, 0.7489], ["Sn", "1a", 0.6263, 0, 0.2511], ["Sn", "1a", 0.8682, 0, 0.7438], ["Sn", "1b", 0.2523, 0.5, 0.0038], ["Sn", "1b", 0.5023, 0.5, 0.4955], ["Sn", "1b", 0.7501, 0.5, 0.9989], ["Sn", "1b", 0.9943, 0.5, 0.4963]], "relaxed_in": "r²SCAN", "starting_structure": "a calculated one from the Open Quantum Materials Database"}, "values": {"bulk_modulus_GPa": 129, "shear_modulus_GPa": 56.6, "young_modulus_GPa": 148, "poisson_ratio": 0.31, "elastically_stable": true, "elastic_constants_GPa": {"C11": 210, "C12": 78.9, "C13": 99.2, "C22": 211, "C23": 98.5, "C33": 191, "C44": 64.5, "C55": 64.8, "C66": 45.9, "C15": 0.1, "C25": 0.0, "C35": -0.2, "C46": -0.2}, "density_g_per_cm3": 7.95, "hydrostatic_bulk_modulus_GPa": 129, "bulk_modulus_bounds_GPa": [129, 129], "shear_modulus_bounds_GPa": [55.8, 57.4], "universal_anisotropy_index": 0.15, "bulk_over_shear_modulus": 2.29, "young_moduli_along_x_y_z_GPa": [154, 156, 123], "linear_compressibilities_along_x_y_z_per_TPa": [2.58, 2.57, 2.57], "longitudinal_sound_speed_km_per_s": 5.08, "transverse_sound_speed_km_per_s": 2.67, "mean_sound_speed_km_per_s": 2.98, "debye_temperature_K": 324, "minimum_lattice_thermal_conductivity_W_per_m_K": 0.77}, "ground_state": {"method": "r²SCAN", "program": "dft", "energy_above_hull_meV_per_atom": 11, "magnetic_order": "none"}, "run_times": {"this_property": ["r²SCAN relaxation in a fixed cell for the elastic constants, 9 runs (24 atoms, 120 k-points): from 49 s (3 steps) to 5.5 min (4 steps) on 16 vCPUs, summing to 22 min."]}}